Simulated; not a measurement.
{"formula": "K2LiBP2O8", "space_group": "P2_1/c", "property": "electric field gradients and quadrupole couplings", "method": {"name": "r²SCAN", "program": "dft", "known_error": "In our tests on 74 crystals, 83 quadrupole couplings of various elements lay typically 10% from the measured ones, and within 25% four times in five, though small ones can be far off."}, "notes": ["The gradients are for atoms at rest. Vzz is the tensor's principal value of largest size. A coupling is the size of eQVzz/h, for the isotope's tabulated quadrupole moment Q (Stone, IAEA, INDC(NDS)-0833, 2021). A site's number counts its element's sites in the structure's order.", "The remaining notes are on the crystal's structure and ground state.", "The gap in r²SCAN is typically 20 to 30% too narrow, by our tests."], "caution": "Some of these results are doubtful; see the notes after them.", "values": {"sites": {"K1": {"Vzz_1e21_V_per_m2": -2.48, "asymmetry": 0.8, "isotope": "39K", "quadrupole_coupling_size_MHz": 3.61, "highest_NQR_line_MHz": 1.99}, "K2": {"Vzz_1e21_V_per_m2": -1.65, "asymmetry": 0.28, "isotope": "39K", "quadrupole_coupling_size_MHz": 2.4, "highest_NQR_line_MHz": 1.22}, "Li": {"Vzz_1e21_V_per_m2": 0.032, "asymmetry": 0.32, "isotope": "7Li", "quadrupole_coupling_size_MHz": 0.031, "highest_NQR_line_MHz": 0.016}, "B": {"Vzz_1e21_V_per_m2": 0.156, "asymmetry": 0.83, "Vzz_axis": "at 87° to its shortest bond (to O)", "isotope": "11B", "quadrupole_coupling_size_MHz": 0.153, "highest_NQR_line_MHz": 0.085}, "P1": {"Vzz_1e21_V_per_m2": -4.56, "asymmetry": 0.98}, "P2": {"Vzz_1e21_V_per_m2": -4.88, "asymmetry": 0.5}, "O1": {"Vzz_1e21_V_per_m2": 7.95, "asymmetry": 0.07, "isotope": "17O", "quadrupole_coupling_size_MHz": 4.92, "highest_NQR_line_MHz": 1.47}, "O2": {"Vzz_1e21_V_per_m2": 7.9, "asymmetry": 0.07, "isotope": "17O", "quadrupole_coupling_size_MHz": 4.89, "highest_NQR_line_MHz": 1.47}, "O3": {"Vzz_1e21_V_per_m2": 11.5, "asymmetry": 0.54, "isotope": "17O", "quadrupole_coupling_size_MHz": 7.11, "highest_NQR_line_MHz": 2.03}, "O4": {"Vzz_1e21_V_per_m2": 7.98, "asymmetry": 0.14, "isotope": "17O", "quadrupole_coupling_size_MHz": 4.94, "highest_NQR_line_MHz": 1.48}, "O5": {"Vzz_1e21_V_per_m2": 8.21, "asymmetry": 0.08, "isotope": "17O", "quadrupole_coupling_size_MHz": 5.08, "highest_NQR_line_MHz": 1.52}, "O6": {"Vzz_1e21_V_per_m2": 12.6, "asymmetry": 0.33, "isotope": "17O", "quadrupole_coupling_size_MHz": 7.79, "highest_NQR_line_MHz": 2.29}, "O7": {"Vzz_1e21_V_per_m2": 12.6, "asymmetry": 0.38, "isotope": "17O", "quadrupole_coupling_size_MHz": 7.81, "highest_NQR_line_MHz": 2.28}, "O8": {"Vzz_1e21_V_per_m2": 11.7, "asymmetry": 0.44, "isotope": "17O", "quadrupole_coupling_size_MHz": 7.27, "highest_NQR_line_MHz": 2.11}}}, "structure": {"cell": {"a": 8.344, "b": 8.8, "c": 12.331, "beta": 127.24}, "sites": [["K", "4e", 0.062, 0.2231, 0.0879], ["K", "4e", 0.2745, 0.7245, 0.3213], ["Li", "4e", 0.1912, 0.0834, 0.8811], ["B", "4e", 0.4656, 0.5864, 0.1249], ["P", "4e", 0.2074, 0.077, 0.3914], ["P", "4e", 0.4714, 0.6057, 0.6713], ["O", "4e", 0.0647, 0.0069, 0.2525], ["O", "4e", 0.1275, 0.2177, 0.4135], ["O", "4e", 0.2618, 0.5499, 0], ["O", "4e", 0.2956, 0.5569, 0.53], ["O", "4e", 0.3234, 0.0714, 0.7904], ["O", "4e", 0.41, 0.1259, 0.4187], ["O", "4e", 0.4459, 0.5404, 0.7794], ["O", "4e", 0.4498, 0.7187, 0.1905]], "relaxed_in": "r²SCAN", "starting_structure": "a calculated one from the Materials Project"}, "ground_state": {"method": "r²SCAN", "program": "dft", "energy_above_hull_meV_per_atom": 0, "magnetic_order": "none"}, "notes_on_the_results": {"notes": ["By Löwdin's projections, B's p orbital along the axis of Vzz holds 0.57 electrons, and the two across it 0.59 each on average. These counts move charge from anions to cations, so they compare only between sites with like neighbours, and to about 0.03 electron. In our tests an imbalance of under 0.2 electron followed the gradient poorly.", "Where the asymmetry is near 1, Vzz's sign and axis say little."]}, "run_times": {"this_property": ["r²SCAN single point with electric field gradients (56 atoms, 54 k-points): 29 s on 16 vCPUs (AMD EPYC).", "r²SCAN single point (56 atoms, 54 k-points): 43 s on 16 vCPUs (AMD EPYC).", "Together these used 19 vCPU-minutes."]}}